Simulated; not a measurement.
{"fragment": "CCO", "formula": "C2O", "face": "Ir(100)", "about": "Part of a network of reactions for the thermal atomic layer deposition of Ir on itself. The slab was cut from the crystal at rev-vdW-DF2's lattice (a = 3.859 Å), and is 7.7 Å thick, with its lowest 60% of atoms held. In rev-vdW-DF2 its surface energy is 22% above that of the lowest face that was tried, (111). In rev-vdW-DF2's tests of this slab with Cl, CO and an adatom, a finer k-mesh than the energies' moved an energy of adsorption by up to 0.009 eV (0.5%), a wider cell (where the site was the same) by 0.02 eV (0.9%), and more held layers by 0.06 eV (3.3%), where the percentages are of those energies' mean size. This face is as it was cut. A real clean Ir(100) takes on a denser, nearly hexagonal top layer, which many adsorbates undo, and which wasn't calculated.", "method": "Plane-wave PAW DFT. rev-vdW-DF2 made the structures and vibrations, from starts that learned potentials proposed, and r²SCAN+rVV10, optB88-vdW and RPBE are single points on those structures. optB88-vdW is close kin to rev-vdW-DF2, so their agreement shows little, and RPBE has no dispersion, so it binds large fragments too weakly. A star marks what is adsorbed. Each fragment is alone in its cell on a clean face, where a film that grows is crowded and rough. Energies are electronic, with no zero-point energy unless they say so. The slab is Ir80, with its lowest 48 atoms held, in a cell of 1.19 nm² by 25 Å, with a dipole correction. Its k-mesh is 2×2 shifted for structures and 3×3 shifted for energies, which are extrapolated from a Gaussian smearing of 0.2 eV. Each energy had a search for lower electronic states. rev-vdW-DF2's also tested for a magnet, and the other methods have spin only where it found one. Free molecules and solids were relaxed in rev-vdW-DF2 too, in cells and meshes of their own, and each method has one cutoff for them and the slab. Atoms count as bonded within 1.22 times the sum of their covalent radii plus 0.1 Å, and hollows of different stacking aren't told apart. Wavenumbers are with the slab held still, so by the reduced mass the stretch of a bond to one of its atoms is too low, by up to about half where that atom is much the lighter.", "search": "The learned potential PET-MAD relaxed 112 starts, which were made by docking it at random sites. It then tried 64 changes to the lowest. Another learned potential relaxed 144 more starts. DFT relaxed 3 of the proposed structures.", "known_errors": ["Against 9 binding energies of H, O and small molecules on Ru, Rh and Ir, derived from measurements, the mean absolute error was 0.33 eV (29% of the mean size) in rev-vdW-DF2, 0.49 (43%) in r²SCAN+rVV10, 0.33 (29%) in optB88-vdW and 0.29 (25%) in RPBE. In rev-vdW-DF2, all of them were too strong. RPBE's error is mostly that of NH₃ and two alkanes, which it binds too weakly or not at all. In rev-vdW-DF2, 7 differences between them of over 0.2 eV (0.61 on average) were 25% off, and 100% had the right sign. So rev-vdW-DF2 missed our pass mark (0.2 eV and 25%, with differences under 50% off and 85% right in sign). Trends between faces are barely tested. No measured case had a halogen, a precursor or a large ligand, or was on Mo or a compound.", "No measured case had B, Si, P, a bare cluster or a C–C scission, and the error in an energy of formation grows with each atom.", "A random 75 early fragments were searched again, about three times as hard and from another seed. In rev-vdW-DF2 that found a state over 0.1 eV lower (3% of a mean formation energy) in 6 of them, by at most 0.8 eV. The larger ones among them had had about 50 to 65 starts on PET-MAD, where later ones have 112."], "first_starts_that_became_something_else_on_PET-MAD": {"CO* + C*": 3, "C2* + O*": 2}, "formation_energy_eV": {"reaction": "2 CH4(g) + H2O(g) → CCO* + 5 H2(g)", "rev-vdW-DF2": 2.36, "r²SCAN+rVV10": 2.64, "optB88-vdW": 2.38, "RPBE": 3.05, "range": "0.69 eV, 26% of their mean size (0.28 eV without RPBE)", "signs": "agree"}, "in_rev-vdW-DF2": {"bonded": "C to 4 Ir", "bonds_to_the_slab_Å": {"C1–Ir(s)": [2.19, 2.19, 2.19, 2.19]}, "own_bonds_Å": {"C1–C2": 1.35, "C2–O3": 1.16}, "bader_charge_e": -0.36, "bader_charges_e": {"C1": -0.28, "C2": 0.95, "O3": -1.03}, "work_function_eV": {"clean": 5.81, "with_it": 5.68}, "d_band_centre_of_the_bonded_atoms_when_clean_eV": -2.02, "largest_move_of_a_slab_atom_Å": 0.05, "wavenumbers_cm-1": "47 47 262 321 321 542 542 1128 2090", "structure_Å": "C1 0.00 0.00 1.06; C2 -0.01 0.00 2.41; O3 -0.02 0.00 3.57; Ir(s) 1.37 1.37 0.04; Ir(s) 1.37 -1.37 0.04; Ir(s) -1.37 1.37 0.04; Ir(s) -1.37 -1.37 0.04"}, "run_times": ["a search for a fragment's poses with the learned potential PET-MAD (83 atoms): 522 s on 16 vCPUs (Intel Xeon).", "relaxations with a learned potential, and not DFT (83 atoms): 24 s on one shared H100.", "rev-vdW-DF2 relaxation of a slab, 4 runs (80 to 83 atoms): 58 to 219 s each on 16 vCPUs (AMD EPYC, Intel Xeon).", "rev-vdW-DF2 single point on a slab, with a search for lower electronic states, 3 runs (80 to 83 atoms): 29 to 761 s each on 16 vCPUs (AMD EPYC, Intel Xeon).", "r²SCAN+rVV10 single point on a slab, with a search for lower electronic states, 2 runs (80 to 83 atoms): 193 to 343 s each on 16 vCPUs (AMD EPYC, Intel Xeon).", "optB88-vdW single point on a slab, with a search for lower electronic states, 2 runs (80 to 83 atoms): 49 to 116 s each on 16 vCPUs (AMD EPYC).", "RPBE single point on a slab, with a search for lower electronic states, 2 runs (80 to 83 atoms): 56 to 61 s each on 16 vCPUs (AMD EPYC).", "rev-vdW-DF2 force constants of an adsorbate by finite differences in the DFT code (83 atoms): 1,213 s on 16 vCPUs (Intel Xeon)."]}